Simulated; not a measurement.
{"formula": "La3BiO2", "space_group": "I4/mmm", "property": "electric field gradients and quadrupole couplings", "method": {"name": "r²SCAN", "program": "dft", "known_error": "In our tests on 74 crystals, 83 quadrupole couplings of various elements lay typically 10% from the measured ones, and within 25% four times in five, though small ones can be far off."}, "notes": ["The gradients are for atoms at rest. Vzz is the tensor's principal value of largest size. A coupling is the size of eQVzz/h, for the isotope's tabulated quadrupole moment Q (Stone, IAEA, INDC(NDS)-0833, 2021, and for Bi arXiv:2503.19488). A site's number counts its element's sites in the structure's order. The gradients are calculated with harder PAW data than usual, which can change the gradients at elements other than Bi by about a tenth.", "Spin–orbit coupling is left out, which can move the gradients at and beside Bi. In our tests it moved some heavy elements' by next to nothing, and Bi's in Bi₂Se₃ by over half."], "caution": "Some of these results are doubtful; see the notes after them.", "values": {"sites": {"La1": {"Vzz_1e21_V_per_m2": -20.4, "asymmetry": 0.0, "isotope": "139La", "quadrupole_coupling_size_MHz": 102, "highest_NQR_line_MHz": 21.8}, "La2": {"Vzz_1e21_V_per_m2": 20.4, "asymmetry": 0.0, "isotope": "139La", "quadrupole_coupling_size_MHz": 102, "highest_NQR_line_MHz": 21.8}, "Bi": {"Vzz_1e21_V_per_m2": 22.3, "asymmetry": 0.0, "Vzz_axis": "along c (towards a neighbouring O)", "isotope": "209Bi", "quadrupole_coupling_size_MHz": 227, "highest_NQR_line_MHz": 37.8}, "O": {"Vzz_1e21_V_per_m2": -1.09, "asymmetry": 0.0, "isotope": "17O", "quadrupole_coupling_size_MHz": 0.677, "highest_NQR_line_MHz": 0.203}}}, "structure": {"cell": {"a": 4.835, "c": 12.297}, "sites": [["La", "2a", 0, 0, 0], ["La", "4d", 0, 0.5, 0.25], ["Bi", "2b", 0, 0, 0.5], ["O", "4e", 0, 0, 0.1983]], "relaxed_in": "r²SCAN", "starting_structure": "a calculated one from the Alexandria database"}, "ground_state": {"method": "r²SCAN", "program": "dft", "energy_above_hull_meV_per_atom": 96, "magnetic_order": "none"}, "notes_on_the_results": {"notes": ["By Löwdin's projections, Bi's p orbital along the axis of Vzz holds 1.23 electrons, and the two across it 1.28 each on average. These counts move charge from anions to cations, so they compare only between sites with like neighbours, and to about 0.03 electron. In our tests an imbalance of under 0.2 electron followed the gradient poorly.", "At La1, La2 and O, a coarser mesh of k-points may change the gradient by up to a quarter, or by 0.04 × 10²¹ V/m² where it is small."]}, "run_times": {"this_property": ["r²SCAN single point with electric field gradients (6 atoms, 3,087 k-points, 800 eV cutoff): 38 s on 16 vCPUs (AMD EPYC).", "r²SCAN single point with electric field gradients (6 atoms, 1,600 k-points, 800 eV cutoff): 49 s on 4 vCPUs (AMD EPYC).", "r²SCAN single point (6 atoms, 600 k-points): 12 s on 4 vCPUs (AMD EPYC).", "Together these used 14 vCPU-minutes."]}}